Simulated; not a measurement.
{"formula": "BaSbO3", "space_group": "R-3", "property": "spin–orbit splittings at the band edges", "method": {"name": "r²SCAN with spin–orbit coupling", "program": "dft", "known_error": "In our tests on 11 semiconductors with no atom heavier than tellurium, r²SCAN's split-off energies were typically 5% under the measured ones (in Carrier and Wei, arXiv:cond-mat/0403409), while its gaps are usually too narrow, and its spin splittings have had only one test against measurement (Sakano et al., arXiv:1205.3005)."}, "notes": ["The bands, and so the gap, were made self-consistent with spin–orbit coupling, with no atom moved.", "The crystal has an inversion, which with time reversal keeps every level twofold, so no band's spins are split.", "Coordinates of k are in the reciprocal axes of the conventional cell."], "values": {"r²SCAN_gap_without_the_coupling_eV": 1.06, "r²SCAN_gap_with_the_coupling_eV": 1.04, "valence_top_at": "near k = (0.25, 0.5, 0.5)", "conduction_bottom_at": "zone-boundary point k = (0.5, 0, 0.5)", "valence_spin_splitting_meV": 0, "valence_spin_splitting_coefficient_α_eV_Å": 0, "conduction_spin_splitting_meV": 0, "conduction_spin_splitting_coefficient_α_eV_Å": 0}, "measured": ["Measured on BaSbO3 (breathing-distorted cubic perovskite, Fm-3m): smallest direct gap 2.54 eV (powder, 300 K, diffuse reflectance spectroscopy)."], "structure": {"cell": {"a": 6.007, "c": 14.652}, "sites": [["Ba", "6c", 0, 0, 0.2502], ["Sb", "3a", 0, 0, 0], ["Sb", "3b", 0, 0, 0.5], ["O", "18f", 0.0192, 0.4816, 0.2457]], "relaxed_in": "r²SCAN", "starting_structure": "a calculated one from the Open Quantum Materials Database"}, "ground_state": {"method": "r²SCAN", "program": "dft", "energy_above_hull_meV_per_atom": 69, "magnetic_order": "none"}, "notes_on_the_results": {"notes": ["Without the coupling, neither edge is a threefold level that lies clear of the other bands, so no split-off energy is given.", "The remaining notes are on the crystal's structure and ground state.", "At its size, the gap in r²SCAN is typically 20 to 40% too narrow, by our tests, and can be under half the real one."]}, "run_times": {"this_property": ["r²SCAN+SOC single point with band energies (10 atoms, 4×4×4 k-mesh, with a search for the band edges over many further k-points): 14 s on 16 vCPUs (AMD EPYC)."]}}